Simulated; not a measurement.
{"formula": "Y2Zn2GeSi", "space_group": "Pmmn", "property": "plasma frequency and Fermi velocity", "method": {"name": "r²SCAN", "program": "The DFT code and BoltzTraP2 26.3.1", "known_error": "In our tests on 28 metals, its plasma frequencies missed the measured ones by 13% in the median and were mostly too high, most of all in the magnets Fe and FeSn, at 1.7 and 2.6 times the measured."}, "notes": ["BoltzTraP2 interpolated the bands from 385 irreducible k-points. The sums over the Fermi surface are at 300 K, without spin–orbit coupling. The plasma frequency is Drude's, unscreened. All electrons are taken to have one mean free path λ, which isn't calculated. Correlations that make electrons heavier are left out."], "structure": {"origin_choice": 2, "cell": {"a": 4.108, "b": 8.148, "c": 7.121}, "sites": [["Y", "4e", 0.25, 0.5008, 0.2476], ["Zn", "2a", 0.25, 0.25, 0.9214], ["Zn", "2b", 0.25, 0.75, 0.5883], ["Ge", "2a", 0.25, 0.25, 0.5839], ["Si", "2b", 0.25, 0.75, 0.9174]], "relaxed_in": "r²SCAN", "starting_structure": "a calculated one, made by putting other elements into a structure from the Materials Project or the Crystallography Open Database and relaxing it with the learned potential PET-OMat"}, "values": {"plasma_frequency_eV": 4.14, "rms_fermi_velocity_1e5_m_per_s": 5.45, "resistivity_times_mean_free_path_1e-16_ohm_m2": 16.4, "lowest_plasma_frequency_eV": 3.57, "highest_plasma_frequency_eV": 4.4, "resistivity_times_mean_free_path_along_best_axis_1e-16_ohm_m2": 14.3, "resistivity_times_mean_free_path_along_worst_axis_1e-16_ohm_m2": 20.9}, "ground_state": {"method": "r²SCAN", "program": "dft", "energy_above_hull_meV_per_atom": 19, "magnetic_order": "none"}, "notes_on_the_results": {"notes": ["The plasma frequency is 4.40 eV along c, 4.39 along a and 3.57 along b, with a root mean square of 4.14. On their own k-mesh, these sums have 0.44 states per eV and atom at the Fermi level.", "The resistivity times λ is 14.3 × 10⁻¹⁶ Ω m² along a, 15.4 along c and 20.9 along b, with a harmonic mean of 16.4."]}, "run_times": {"this_property": ["r²SCAN single point with band energies, 5 runs (12 atoms, 200 k-points): from 10 s (bands at 69 k-points) to 20 s (bands at 320 k-points) on 16 vCPUs (AMD EPYC), summing to 75 s.", "BoltzTraP2, band interpolation and Boltzmann transport, 3 runs (12 atoms): from 3 s (4 bands, 69 irreducible k-points) to 5 s (5 bands, 385 irreducible k-points) on 4 vCPUs (AMD EPYC), summing to 12 s.", "Together these used 21 vCPU-minutes."]}}